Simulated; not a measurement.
{"formula": "Ba2MgBiSb", "space_group": "Cmc2_1", "property": "second-order optical susceptibility", "method": {"name": "r²SCAN perturbation theory to third order, for the electrons at low frequency with the ions held, on the structure from r²SCAN+rVV10", "program": "The DFT code, with our own scripts for the figures over directions", "known_error": "In our tests on CdTe, ZnGeP₂, GaAs and ZnO, whose gaps in r²SCAN are under 1.5 eV, the largest entries were 1.2, 1.2, 1.35 and 3.2 times those measured with infrared light (ZnO's by Zu et al., arXiv:2304.14532), and a smaller entry was far rougher."}, "notes": ["The response has local fields but no excitons, and keeps r²SCAN's own gap, which is about 1.0 eV on its k-mesh, though a mesh can miss the band edges.", "d is half of χ⁽²⁾, in Voigt's notation with x, y and z along a, b and c. Symmetry, and Kleinman's at low frequency, gives the entries that aren't listed, and all change sign in the inverted crystal.", "A powder's d is Kurtz and Perry's root mean square over orientations, which ignores phase matching. The largest d is a size, without its sign.", "If spin–orbit coupling, which this response leaves out, makes the real gap narrower than r²SCAN's is without it, the electrons' response is probably larger, and if it closes or inverts the gap these values don't hold.", "The tests that give the known error had no compound of Bi.", "The remaining notes are on the crystal's structure and ground state.", "The ground state's two gaps alone don't show whether spin–orbit coupling has inverted the bands.", "Without spin–orbit coupling, the gap in r²SCAN+rVV10 of a compound of Pb, Bi or Po can be far wider than the real one, as it is in PbTe and Bi₂Te₃.", "With spin–orbit coupling a gap in r²SCAN+rVV10 is usually too narrow, unless the bands are inverted, so it needn't be nearer the real one than the gap without."], "structure": {"cell": {"a": 4.957, "b": 18.597, "c": 8.423}, "sites": [["Ba", "4a", 0, 0.033, 0], ["Ba", "4a", 0, 0.2022, 0.3171], ["Mg", "4a", 0, 0.4085, 0.145], ["Bi", "4a", 0, 0.1693, 0.7258], ["Sb", "4a", 0, 0.44, 0.7946]], "relaxed_in": "r²SCAN+rVV10", "starting_structure": "a calculated one from the Open Quantum Materials Database"}, "values": {"powder_d_pm_per_V": 12.1, "largest_d_with_pump_and_harmonic_polarised_alike_pm_per_V": 20.9, "light_polarised_for_that_d": "at θ = 50° from z and φ = 90° from x", "d_pm_per_V": {"d32": -16.3, "d33": -9.02, "d31": -0.7}, "refractive_indices_for_light_polarised": {"along a": 3.116, "along b": 3.013, "along c": 3.051}, "miller_ratio_pm_per_V": 0.021}, "ground_state": {"method": "r²SCAN+rVV10", "program": "dft", "energy_above_hull_meV_per_atom": 5, "magnetic_order": "none"}, "notes_on_the_results": {"notes": ["Miller's ratio is the powder's d over the cube of the mean linear susceptibility. The run bounds its own numerical error at 0.18 pm/V in an entry of d."]}, "run_times": {"this_property": ["r²SCAN DFPT Raman tensors and χ⁽²⁾ with their ground state (10 atoms, 75 k-points, 600-point k-mesh for the density and further k-points of its own for the field's response): 15 min on 16 vCPUs (Intel Xeon)."]}}